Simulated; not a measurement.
{"formula": "YSc3Cu4", "space_group": "P4/mmm", "property": "relaxed structure and formation energy", "method": {"name": "r²SCAN", "program": "our DFT code", "known_error": "On alloys and other crystals with few anions or none in our tests, it missed measured formation enthalpies by 0.05 eV per atom and volumes by 1.5% on average. Its competing phases and elements may have used any of our builds. Put on one zero, their energies agreed within 0.13 meV per atom in nine of ten, but about one magnetic run in fifty ended in another state."}, "notes": ["A learned potential took the relaxation's first steps, and DFT finished it. No distortion of lower symmetry was looked for, except any that an order of spins or orbitals brings, so the crystal may be unstable against one.", "The hull is built from a list of measured and predicted phases of these elements, in the same method. Most of those were relaxed by a learned potential and then loosely by DFT, which in a few left the potential's cell as it was.", "In our tests the cohesive energies of 22 transition metals missed by 0.4 eV per atom on average, and a compound carries its elements' errors in proportion.", "The states at the Fermi level are averaged over about 0.1 eV.", "A label such as Sc1 counts that element's sites, in the structure's order.", "The formation energy is relative to hcp Y (ferromagnetic in r²SCAN, unlike the real metal; the moments lower that metal by about 40 meV per Y atom), hcp Sc (ferromagnetic in r²SCAN, unlike the real metal; the moments lower that metal by about 40 meV per Sc atom) and fcc Cu.", "Our list of phases has no other structure of this formula, so none was compared."], "values": {"formation_energy_eV_per_atom": -0.243, "energy_above_hull_meV_per_atom": 20, "cohesive_energy_eV_per_atom": 4.22, "band_gap_eV": 0.0, "states_at_fermi_level_per_eV_per_atom": 0.6, "unenhanced_sommerfeld_coefficient_mJ_per_K2_per_mol_of_atoms": 1.41, "density_g_per_cm3": 5.54, "volume_Å3_per_atom": 17.9, "magnetic_order": "none", "dimensions_of_bonding": 3, "is_polar": false, "nearest_neighbours_Å": {"Sc–Cu": 2.78, "Y–Cu": 2.93}, "neighbours": {"Y": "8 Cu at 2.93 Å and 6 Sc (4 at 3.29 and 2 at 3.30 Å)", "Sc1": "8 Cu at 2.78 Å, 4 Sc at 3.29 Å and 2 Y at 3.30 Å", "Sc2": "8 Cu at 2.93 Å, 4 Y at 3.29 Å and 2 Sc at 3.30 Å", "Sc3": "8 Cu at 2.78 Å and 6 Sc (4 at 3.29 and 2 at 3.30 Å)", "Cu": "6 Sc (4 at 2.78 and 2 at 2.93 Å), 2 Y at 2.93 Å and 5 Cu (1 at 3.03 and 4 at 3.29 Å)"}, "lowest_mixture_of_other_formulas": [{"formula": "ScCu", "space_group": "Pm-3m", "share_of_atoms": 0.75, "formation_energy_eV_per_atom": -0.27, "structure_is_from": "the Materials Project"}, {"formula": "YCu", "space_group": "Pnma", "share_of_atoms": 0.25, "formation_energy_eV_per_atom": -0.242, "structure_is_from": "the Materials Project"}], "energy_above_that_mixture_meV_per_atom": 20}, "structure": {"cell": {"a": 4.659, "c": 6.597}, "sites": [["Y", "1a", 0, 0, 0], ["Sc", "1b", 0, 0, 0.5], ["Sc", "1c", 0.5, 0.5, 0], ["Sc", "1d", 0.5, 0.5, 0.5], ["Cu", "4i", 0, 0.5, 0.2701]], "relaxed_in": "r²SCAN", "before_relaxation": {"source": "a calculated one from the Alexandria database", "space_group": "P4/mmm", "cell": {"a": 4.695, "c": 6.623}, "sites": [["Y", "1a", 0, 0, 0], ["Sc", "1b", 0, 0, 0.5], ["Sc", "1c", 0.5, 0.5, 0], ["Sc", "1d", 0.5, 0.5, 0.5], ["Cu", "4i", 0, 0.5, 0.2682]]}}, "repeats": [{"of": "relaxation and ground state", "report": ["VASP relaxed YSc₃Cu₄ again in r²SCAN, from our DFT code's structure but with its own starting spins, with VASP's own PAW files and energies of the elements. Our DFT code's values are in brackets.", "It has space group P4/mmm, with a = 4.661 Å (4.659 Å), c = 6.598 Å (6.597 Å), and no atom shifted by more than 0.003 Å within the cell.", "Formation energy: −0.244 eV per atom (−0.243).", "Volume: 17.92 Å³ per atom (17.90).", "Gap: 0.00 eV (0.00)."], "run_times": {"this_calculation": ["The learned potential PET-OMat, finite-difference Hessian to precondition DFT's relaxation (8 atoms): 10 s on 4 vCPUs (AMD EPYC)."]}}], "notes_on_the_results": {"notes": ["The relaxed crystal is itself among the listed phases, one from Alexandria.", "No lower state came from starting with parallel spins."]}, "run_times": {"relaxation_and_ground_state": ["The learned potential PET-MAD, first guess at the structure, which DFT may not use (8 atoms): 10 s on 4 vCPUs (AMD EPYC).", "Our DFT code, r²SCAN single point, 5 runs (8 atoms): from 7 s (216 k-points, light settings) to 13 s (640 k-points) on 4 vCPUs (AMD EPYC), summing to 52 s.", "Our DFT code, r²SCAN relaxation (8 atoms, 256 k-points, 4 steps): 18 s on 4 vCPUs (AMD EPYC).", "Our DFT code, r²SCAN relaxation (8 atoms, 640 k-points, 4 steps): 10 s on 16 vCPUs (AMD EPYC).", "Our DFT code, r²SCAN single point with band energies (8 atoms, 294 k-points, bands at 157 k-points): 16 s on 4 vCPUs (AMD EPYC).", "Together these used 9.1 vCPU-minutes."]}}